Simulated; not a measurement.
{"material": "amorphous Ge₃₀Se₇₀", "nominal_atomic_percent": {"Ge": 30.0, "Se": 70.0}, "how_its_cells_were_made": "A learned potential (a NEP) cooled 6 melts of about 100 atoms (starting temperature 1200 K) at 0.7 K/ps, under 0.3 GPa, and another, PET-MAD, annealed them. VASP, in r²SCAN+rVV10 without spin, then relaxed each glass's atoms and volume at 0 K. The melts were cooled under a load, which was chosen to bring six trial glasses near their measured densities. So fast a quench leaves more disorder than a real glass has, and the composition may really crystallise or unmix.", "cells": 6, "density": {"method": "The volume that VASP's r²SCAN+rVV10 gave after the learned potential's quench.", "known_error": "It was about 4% under the measured density in 32 chalcogenide glasses and films.", "g_per_cm3": 4.05}, "thermal_conductivity": {"method": "Calculated by the harmonic theory of Allen and Feldman, in r²SCAN+rVV10 without spin, by our plane-wave PAW DFT code. That relaxed each cell's atoms again at its volume, to 0.003 eV/Å, and found its force constants by perturbation theory, at 300 eV and Γ. They were interpolated to 4×4×4 wavevectors, with the long-ranged forces of the Born charges. A mode's diffusivity sums its couplings to the others by the heat flux, and we gave that sum's delta function a Gaussian's standard deviation of 0.4 to 0.41 meV, which is four spacings of the lower half of the modes. The modes have Bose–Einstein statistics, and the structure is frozen at every temperature. Anharmonicity, the long free paths of sound waves, any electrons' heat and a film's interfaces are left out.", "known_error": "It usually reads low, and it failed its check on changes. For about 35 chalcogenide glasses and films at room temperature, it gave a median of about 0.75 of the measured value, and 0.6 to 1.15 for eight in ten. Most bulk selenides read about 0.7, as did Ge₂Sb₂Te₅, the best-measured film, while one laboratory's films and two Te-rich glasses mostly read high. It followed the changes among bulk Ge–Ga–Se glasses, but among like tellurides it did worse than assuming none. Other temperatures are unchecked, and many such glasses soften or crystallise below 600 K.", "numerical_tests": "In tests on about ten chalcogenide cells, another k-point moved the value at 300 K by up to 4%, and the recommended 500 eV by about 1% at most. Leaving out the Born charges' forces lowered it by 2 to 6%. VASP's force constants, with our own sum, gave 7% more in one cell. Twice the atoms moved GeSe₂'s by −1 ± 3%.", "cautions": ["Some of these results are doubtful; see the notes after them."], "at_300_k_w_per_m_k": 0.147, "its_standard_error_over_the_cells": 0.002, "by_cell_at_300_k_w_per_m_k": {"1": 0.145, "2": 0.139, "3": 0.157, "4": 0.148, "5": 0.144, "6": 0.148}, "thermal_diffusivity_at_300_k_mm2_per_s": 0.119, "by_temperature_w_per_m_k": {"100 K": 0.127, "150 K": 0.138, "200 K": 0.143, "250 K": 0.145, "300 K": 0.147, "400 K": 0.148, "500 K": 0.149, "600 K": 0.15}, "notes_on_the_results": {"cautions": ["In cell 2, some interpolated modes away from Γ are imaginary, and are left out.", "Cell 4: It had an imaginary mode of 4.5 cm⁻¹ at Γ, and was pushed along that and relaxed again."]}}, "minimum_thermal_conductivity": {"method": "Cahill and Pohl's formula, for comparison, with the speeds of sound from Voigt's averages of VASP's r²SCAN+rVV10 elastic constants. For those a learned potential proposed how the ions follow a strain.", "known_error": "It reads high. For about 35 chalcogenides, the value at 300 K was a median 1.3 times the measured one, and 1.1 to 2.1 for eight in ten. Such cells' Young's moduli average about 14% under the measured ones, so the speeds are probably a little low.", "longitudinal_and_transverse_speeds_km_per_s": [2.11, 1.16], "at_300_k_w_per_m_k": 0.24, "at_high_temperature_w_per_m_k": 0.25}, "thermodynamics": {"method": "Our harmonic sums over the same r²SCAN+rVV10 modes of our DFT code, at constant volume.", "known_error": "They weren't checked against measurements. They leave out anharmonicity, expansion, the glass transition and the configurational entropy.", "heat_capacity_j_per_g_k": {"100 K": 0.214, "150 K": 0.26, "200 K": 0.284, "250 K": 0.297, "300 K": 0.304, "400 K": 0.312, "500 K": 0.316, "600 K": 0.319}, "vibrational_entropy_at_300_k_j_per_k_and_mole_of_atoms": 39.8, "zero_point_energy_mev_per_atom": 28.9}, "vibrations": {"method": "Our sums over the same harmonic r²SCAN+rVV10 modes and Allen–Feldman diffusivities of our DFT code, with the cells pooled. A participation ratio is 1 where all atoms share a mode's energy equally.", "known_error": "They weren't checked against measurements. In four cells of various glasses, VASP's wavenumbers agreed within about 5 cm⁻¹ (root mean square). So small a cell describes the lowest band poorly, and overstates a localised mode's participation ratio.", "columns": ["per cent of the modes", "their mean diffusivity in mm²/s", "per cent of the conductivity at 300 K", "their mean participation ratio at Γ", "per cent of the infrared intensity at Γ, by the Born charges of every cell"], "by_wavenumber_per_cm": {"0 to 20": [2.8, 0.448, 11.2, 0.39, 0.0], "20 to 40": [7.5, 0.298, 19.9, 0.48, 0.3], "40 to 60": [9.4, 0.221, 18.6, 0.45, 0.5], "60 to 80": [10.6, 0.162, 15.1, 0.46, 1.2], "80 to 100": [10.4, 0.124, 11.4, 0.44, 2.5], "100 to 120": [8.2, 0.098, 7.0, 0.41, 2.6], "120 to 140": [5.2, 0.069, 3.1, 0.32, 1.8], "140 to 160": [2.5, 0.042, 0.9, 0.25, 0.6], "160 to 180": [0.7, 0.008, 0.0, 0.07, 1.7], "180 to 200": [5.9, 0.019, 0.9, 0.15, 3.3], "200 to 220": [4.2, 0.013, 0.5, 0.12, 2.1], "220 to 240": [3.2, 0.011, 0.3, 0.08, 8.8], "240 to 260": [6.1, 0.056, 2.7, 0.18, 36.0], "260 to 280": [7.9, 0.055, 3.4, 0.22, 17.0], "280 to 300": [7.6, 0.047, 2.7, 0.21, 10.3], "300 to 320": [6.6, 0.042, 2.0, 0.2, 9.4], "320 to 340": [1.3, 0.019, 0.2, 0.1, 1.9]}}, "dielectric_response": {"method": "Perturbation theory in r²SCAN+rVV10 by our DFT code, on one shifted k-point, with the ions' part from the harmonic modes at Γ. One soft mode can dominate that part in a cell, so these are medians over every cell.", "known_error": "These weren't checked against measurements, and defect levels in a quenched cell's gap can inflate them. In 99 chalcogenide cells the electronic constant was a median 6% above that of a method in VASP, and the static one 9%.", "electronic_dielectric_constant": 5.95, "static_dielectric_constant": 8.04, "mean_born_charges_e": {"Ge": 2.36, "Se": -1.01}}, "run_times": ["r²SCAN+rVV10 relaxation, perturbation theory with a field and Allen–Feldman sums in our DFT code, 6 runs (100 atoms): 1,067 to 2,321 s each on 16 vCPUs (AMD EPYC)."]}